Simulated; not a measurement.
{"formula": "Ag2Hf(PO4)2", "space_group": "P-3", "property": "lattice thermal conductivity", "of": {"temperature_K": 300}, "method": {"name": "harmonic phonons by finite displacements in r²SCAN", "program": "Our DFT code for the forces and phonopy 4.13 for the interpolation, with our own scripts for the force constants and sums", "known_error": "In our tests of r²SCAN, 11 of 136 crystals with a measured structure had an imaginary mode, and in 7 crystals whose lowest mode was at 20i to 73i cm⁻¹, VASP's lay within 9 cm⁻¹ of it."}, "notes": ["The values leave out spin–orbit coupling.", "The remaining notes are on the crystal's structure and ground state.", "r²SCAN puts Cu's and Ag's filled d levels too high, so such a compound's gap is typically 0.8 to 1.5 eV too narrow, and can close."], "caution": "Some of these results are doubtful; see the notes after them.", "structure": {"cell": {"a": 5.025, "c": 8.416}, "sites": [["Ag", "2d", "1/3", "2/3", 0.3482], ["Hf", "1a", 0, 0, 0], ["P", "2d", "1/3", "2/3", 0.7901], ["O", "2d", "1/3", "2/3", 0.6119], ["O", "6g", 0.0652, 0.3614, 0.8556]], "relaxed_in": "r²SCAN", "starting_structure": "a calculated one, made by putting other elements into a structure from the Materials Project or the Crystallography Open Database and relaxing it with the learned potential PET-OMat"}, "values": {"conductivity_W_per_m_K": null}, "ground_state": {"method": "r²SCAN", "program": "our DFT code", "energy_above_hull_meV_per_atom": 51, "magnetic_order": "none"}, "notes_on_the_results": {"notes": ["No conductivity was calculated, since the Boltzmann equation needs every phonon to be real.", "There are imaginary modes at 1 of the 4 wavevectors that were calculated. The lowest calculated mode is 39i cm⁻¹ at L. It has 57% of its kinetic energy on O and 26% on Hf. O moves furthest. So the crystal would distort at 0 K, unless zero-point motion prevents it. Heat can make such a structure stable, which harmonic phonons can't show."]}, "run_times": {"this_property": ["Our DFT code, r²SCAN single point, 15 runs (13 atoms, 96 k-points): 10 to 24 s each on 4 vCPUs (AMD EPYC), summing to 5.4 min.", "Our DFT code, r²SCAN single point, 50 runs (26 atoms, 48 k-points): 13 to 20 s each on 16 vCPUs, summing to 13 min.", "Our DFT code, r²SCAN DFPT permittivity and Born charges with their ground state (13 atoms, 75 k-points, further k-points of its own for the field's response): 13 s on 16 vCPUs (AMD EPYC).", "phonopy, phonon spectrum and thermal properties from given force constants (13 atoms): 6 s on 4 vCPUs (AMD EPYC).", "phonopy, phonon density of states from given force constants (13 atoms): 4 s on 4 vCPUs (AMD EPYC).", "Together these used 4.0 vCPU-hours."]}}